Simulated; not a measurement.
{"formula": "Li3Tl3MgBr8", "space_group": "R-3m", "property": "band gap", "method": {"name": "HSE06, without phonons or spin–orbit coupling, but for the values that name the coupling", "program": "dft", "known_error": "In our tests on ten halides of Tl or Pb, HSE06 without spin–orbit coupling missed the measured gap by 0.3 eV on average, either way."}, "notes": ["The change that spin–orbit coupling makes to the gap is from HSE06 made self-consistent with it.", "In our tests on five halides of Tl or Pb, HSE06's gap with the coupling was 0.4 to 1.0 eV narrower than the measured one.", "Coordinates of k are in the reciprocal axes of the conventional cell."], "values": {"band_gap_eV": 2.66, "gap_type": "indirect", "valence_top_at": "zone-boundary point k = (0, 0, 1.5)", "conduction_bottom_at": "Γ", "least_direct_gap_eV": 3.47, "least_direct_gap_at": "zone-boundary point k = (0, 0, 1.5)", "band_gap_with_spin_orbit_eV": 2.49, "least_direct_gap_with_spin_orbit_eV": 3.25}, "structure": {"cell": {"a": 7.966, "c": 22.972}, "sites": [["Li", "9d", 0.5, 0, 0.5], ["Tl", "9e", 0.5, 0, 0], ["Mg", "3b", 0, 0, 0.5], ["Br", "6c", 0, 0, 0.2316], ["Br", "18h", 0.1636, 0.8364, 0.5646]], "relaxed_in": "r²SCAN+rVV10", "starting_structure": "a calculated one from the Alexandria database"}, "ground_state": {"method": "r²SCAN+rVV10", "program": "dft", "energy_above_hull_meV_per_atom": 43, "band_gap_eV": 2.23, "band_gap_with_spin_orbit_eV": 2.06, "magnetic_order": "none"}, "run_times": {"this_property": ["HSE06 single point with band energies, 2 runs (15 atoms): 18 s (16 k-points, bands at 1 k-point) and 21 s (25 k-points, bands at 2 k-points) on 16 vCPUs (Intel Xeon).", "HSE06+SOC single point with band energies (15 atoms, 16 k-points, bands at 1 k-point): 66 s on 32 vCPUs (Intel Xeon).", "Together these used 46 vCPU-minutes."]}}